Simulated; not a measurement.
{"formula": "Y3ScSb2", "space_group": "Immm", "property": "optical response and colour of a metal", "method": {"name": "r²SCAN+rVV10", "program": "dft", "known_error": "In our tests on 21 metals, its reflectance near 633 nm missed the measured one by 4 percentage points in the median, but by 19 to 28 in copper, TiN and AuAl₂, and in an earlier test by 38 in VN."}, "notes": ["The spectrum is that of independent particles, without local fields or spin–orbit coupling. The free electrons' damping isn't calculated, but taken as 0.1 eV. The transitions between bands are smeared by 0.1 eV, and their lifetimes, which would smooth peaks and dips, are left out.", "A reflectance is a flat surface's at normal incidence, and the colour is that of its mirror reflection in daylight. They and ε are means over polarisations. The film is free-standing and has that mean ε, and the sunlight is AM1.5G. The sphere is far smaller than the wavelength, and a value for a range is a mean over photon energy. The dip is the lowest clear local minimum from 390 to 750 nm, and its place is only rough.", "These are the figures of the magnetic order that is given, and can change much with that order. The plasma energy and colour can be far off if the moments are false.", "The lowest plasmon is taken as the first energy at which ε₁ rises through zero with an ε₂ under 2, or under 5 if that zero is sharp. The strongest peak of energy loss can lie far higher. Over 8 eV ε₁ often grazes zero, so the plasmon can be many eV wide, and another zero could have counted. Its energy hasn't been tested against measurement.", "The remaining notes are on the crystal's structure and ground state.", "r²SCAN+rVV10 can give a metal moments that are too large, or that the real one lacks, and can choose the wrong order."], "values": {"unscreened_plasma_energy_of_free_electrons_eV": 2.87, "least_unscreened_plasma_energy_over_polarisations_eV": 2.19, "polarisation_of_plasmon_and_onset": "along a", "lowest_plasmon_eV": 14.44, "interband_onset_eV": null, "reflectance_percent": {"450 nm": 39, "550 nm": 33, "633 nm": 34, "650 nm": 34}, "permittivity_at_633_nm": {"ε1": 4.3, "ε2": 8.7}, "dip_in_reflectance": {"wavelength_nm": 580, "reflectance_percent": 33}, "interband_ε2": {"0.5 eV": 24, "0.75 eV": 18, "1 eV": 19, "1.25 eV": 14, "1.5 eV": 13, "2 eV": 8.4, "3 eV": 13, "5 eV": 9.7}, "colour_CIELAB": {"L*": 65, "a*": 3, "b*": -6, "C*": 7}, "sunlight_absorbed_by_an_opaque_piece_percent": 57, "daylight_through_a_10_nm_film_percent": 44, "width_of_hyperbolic_range_eV": 0.0, "absorption_of_a_small_sphere_in_water_um2_per_um3": {"400 to 700 nm": 14, "700 to 1350 nm": 8.9}, "mean_interband_ε2_from_800_to_2500_nm": 17}, "structure": {"cell": {"a": 4.342, "b": 4.444, "c": 16.683}, "sites": [["Y", "2a", 0, 0, 0], ["Y", "4j", 0.5, 0, 0.178], ["Sc", "2c", 0.5, 0.5, 0], ["Sb", "4j", 0.5, 0, 0.3655]], "relaxed_in": "r²SCAN+rVV10", "starting_structure": "a calculated one from the Alexandria database"}, "ground_state": {"method": "r²SCAN+rVV10", "program": "dft", "energy_above_hull_meV_per_atom": 32, "magnetic_order": "ferromagnetic"}, "notes_on_the_results": {"notes": ["The free electrons' plasma energy is 2.87 eV (3.3 along a, 3.0 along b and 2.2 along c). The plasmon is given for light polarised along a, where the crystal conducts best. That polarisation's ε₁ first rises through zero at 1.28 eV, but with an ε₂ of 13 that is too damped to count as a plasmon. The lowest zero that is sharp, or has little loss, is the plasmon at 14.44 eV.", "Up to 8 eV, the mean ε₂ of the transitions between bands has a local peak of 13 at 3.0 eV. For light polarised along a, the ε₂ of the transitions between bands is already over 1 at 0.3 eV, the lowest energy that is looked at, so no onset is given. A clear window, in which it stays under 1 just above the plasmon, is looked for only where the plasmon lies under 5 eV.", "At 633 nm, depending on the polarisation, it reflects 35% along a, 31% along b and 36% along c, a contrast of 5 points.", "The absorption of a small sphere of it in water has no strong, clear peak between 0.5 and 5 eV, but rises to 48 μm² per μm³ by 5 eV. The sphere's plasmon needs ε₁ near −3.5 and a small ε₂.", "From 5.08 eV to 6.23 eV, ε₁ is negative for one polarisation and positive for another, and that is the widest of several such stretches. But to count as hyperbolic it has to be larger in size than ε₂ in both, and no such range is 0.05 eV wide. Within that stretch it comes nearest at 5.76 eV, where ε is −3.5 + 8.5i along a, −2.4 + 7.5i along b and 0.98 + 7.4i along c."]}, "run_times": {"this_property": ["r²SCAN+rVV10 single point with independent-particle optics (6 atoms, 512 k-points, 105 bands, k·p interpolation between the k-points, spin-polarised): 36 s on 16 vCPUs (AMD EPYC)."]}}